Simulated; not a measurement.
{"formula": "BAs", "space_group": "F-43m", "property": "surface energy and band edges", "of": {"face": "(1 0 0)", "termination": "half a plane of As, with B at 1.20 Å beneath it as cut"}, "method": {"name": "r²SCAN on a slab, with HSE06 for the band edges that are marked so", "program": "dft", "known_error": "In our tests on ten faces, ionisation energies were on average 0.4 eV off in HSE06 and 0.8 in r²SCAN, and up to 1.1 and 1.7 too low (MgO), and seven faces' affinities 0.3 and 0.4 eV off on average, and up to 0.9 and 1.2; the surface energy is untested."}, "notes": ["The band edges given are the crystal's own.", "Broken B–As bonds may be left dangling, and a face that rebonds can have a far lower energy and other band edges.", "The surface stress is rough: in our test on one face of a metal, it went from 0.8 to 1.9 N/m with the mesh and the thickness.", "The cut leaves half of one plane on each side, and a face that ends in a whole plane can have very different values.", "The cut breaks 17.5 B–As (2.07 Å) bonds per nm², for the two new faces together.", "The slab is bare and stoichiometric. A learned potential (PET-OMat) chose its cut and starting positions, from which r²SCAN relaxed it, with its middle held. A reconstruction may have been missed.", "The remaining notes are on the crystal's structure and ground state.", "The gap in r²SCAN is typically 20 to 30% too narrow, by our tests."], "caution": "Some of these results are doubtful; see the notes after them.", "structure": {"cell": {"a": 4.784}, "sites": [["B", "4a", 0, 0, 0], ["As", "4c", 0.25, 0.25, 0.25]], "relaxed_in": "r²SCAN", "starting_structure": "a measured one from the Crystallography Open Database", "slab": {"atoms": 40, "thickness_A": 23.9, "surface_cell": {"a": 4.78, "b": 4.78, "gamma": 90.0}}}, "values": {"surface_energy_J_per_m2": 2.62, "ionisation_energy_eV": 5.15, "electron_affinity_eV": 3.78, "ionisation_energy_hse06_eV": 5.31, "electron_affinity_hse06_eV": 3.48, "work_function_eV": 5.05, "gap_at_face_eV": 0.0, "tensile_surface_stress_averaged_over_directions_N_per_m": 1.6, "outer_atoms_move_out_from_slab_middle_A": {"As": 0.33}}, "ground_state": {"method": "r²SCAN", "program": "dft", "energy_above_hull_meV_per_atom": 19, "magnetic_order": "none"}, "notes_on_the_results": {"notes": ["Relaxing forms new B–B bonds of 1.93 Å.", "The face has states of its own at the Fermi level. Moments or a larger reconstruction could open a gap and lower the energy.", "HSE06 was run on a mesh that is coarse for a slab with no gap, so its band edges are less sure."]}, "run_times": {"this_property": ["The learned potential PET-OMat, first guess at the structure, which DFT may not use (2 atoms): 9 s on 4 vCPUs (Intel Xeon).", "The learned potential PET-OMat, screening and relaxations of candidate slabs, 5 runs (at most 128 atoms): from 32 s (1 face) to 97 s (7 faces) on 16 vCPUs, summing to 4.8 min.", "r²SCAN relaxation in a fixed cell (18 atoms, 20 k-points, cell with vacuum, 4 steps): 95 s on 4 vCPUs (Intel Xeon).", "r²SCAN relaxation in a fixed cell, 4 runs (cell with vacuum): from 56 s (24 atoms, 35 k-points, 4 steps) to 8.9 min (40 atoms, 64 k-points, 4 steps) on 16 vCPUs, summing to 13 min.", "r²SCAN single point, 14 runs: from 2 s (2 atoms, 324 k-points) to 2.8 min (28 atoms, 36 k-points, cell with vacuum) on 4 vCPUs, summing to 9.3 min.", "r²SCAN single point, 7 runs: from 12 s (16 atoms, 256 k-points, cell with vacuum) to 7.1 min (60 atoms, 80 k-points, cell with vacuum) on 16 vCPUs, summing to 13 min.", "r²SCAN single point with band energies, 2 runs (cell with vacuum): 28 s (24 atoms, 54 k-points, bands at 37 k-points) and 1.7 min (40 atoms, 144 k-points, bands at 17 k-points) on 16 vCPUs (AMD EPYC).", "r²SCAN single point with band energies, 2 runs (2 atoms, bands at 1 k-point): 2 s (8×8×8 k-mesh) and 2 s (6×6×6 k-mesh) on 4 vCPUs (Intel Xeon).", "HSE06 single point with band energies (2 atoms, 8×8×8 k-mesh, bands at 2 k-points): 7 s on 16 vCPUs (Intel Xeon).", "HSE06 single point, 2 runs (cell with vacuum): 51 s (18 atoms, 20 k-points) and 5.4 min (28 atoms, 25 k-points) on 16 vCPUs (AMD EPYC).", "Together these used 11 vCPU-hours.", "These runs were for 5 cuts of its faces together."]}}